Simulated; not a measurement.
{"formula": "BP", "space_group": "F-43m", "property": "the gap and the moments in a hybrid functional", "method": {"name": "a hybrid functional, starting from the crystal as relaxed in r²SCAN", "program": "dft", "settings": {"hybrid": "r2SCAN0"}, "run_in": "r²SCAN0", "as_run": ["The DFT code calculated the crystal as relaxed in r²SCAN, with no atom moved, in r²SCAN0, which has 25% exact exchange at every range, with the rest of exchange and correlation from r²SCAN."], "in_general": "Bands and any moments are made self-consistent in the hybrid from the ground state's magnetic order, with atoms held and without spin–orbit coupling. The less a crystal screens, the more exact exchange it needs. In our tests against 125 nonmagnetic solids' measured gaps, HSE06 was mostly nearer where PBE0 gave under 5 eV, which averaged 0.5 too wide. PBE0 was nearer above. Beyond 6.5 eV both fell short. The DFT code gives the levels and the moments, and our own scripts find the band edges among them."}, "notes": ["The DFT code calculated the crystal as relaxed in r²SCAN, with no atom moved, in r²SCAN0, which has 25% exact exchange at every range, with the rest of exchange and correlation from r²SCAN."], "values": {"band_gap_by_r²SCAN0_in_eV": 2.72}, "structure": {"cell": {"a": 4.537}, "sites": [["B", "4a", 0, 0, 0], ["P", "4c", 0.25, 0.25, 0.25]], "relaxed_in": "r²SCAN", "starting_structure": "a measured one from the Crystallography Open Database"}, "notes_on_the_results": {"notes": ["Band gap (r²SCAN0): 2.72 eV, indirect, from Γ to a point near k = (0.83, 0, 0). The least direct gap is 5.08 eV, at Γ. r²SCAN's own gap is 1.41 eV, and its least direct gap is 3.60 eV. Here k is in the reciprocal axes of the conventional cell."]}, "run_times": {"this_calculation": ["r²SCAN0 single point with band energies (2 atoms, 9×9×9 k-mesh, bands at 3 k-points): 11 s on 16 vCPUs (AMD EPYC)."]}}